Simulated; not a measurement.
{"formula": "MgNi2Pt9", "space_group": "P4/mmm", "property": "magnetocrystalline anisotropy and orbital moments", "method": {"name": "r²SCAN with spin–orbit coupling, in the projected form, by second variation, summed by tetrahedra", "program": "dft", "known_error": "On 20 ferromagnetic metals in our tests, given their measured structures and orders, it had the measured easy direction for 16 and the anisotropy constant within a factor of two for 10, but another order can reverse its sign. r²SCAN has no unique form for spins that can tilt. On 60 random magnets with small cells, in the DFT code but with smearing, older PAW data and coarser k-meshes, the spin–orbit part in its multicollinear form, which we trust less, differed from the projected form's by a median of 21%, and had the other sign for 6. In the projected form, second variation came within 10% of self-consistent runs for 56 of the 58 of those that had both."}, "notes": ["With so heavy an element, second variation can be a third off a self-consistent result.", "The anisotropy is for 0 K, and includes the dipolar energy. We haven't tested the orbital moments against measurements.", "The remaining notes are on the crystal's structure and ground state.", "r²SCAN can give a metal moments that are too large, or that the real one lacks, and can choose the wrong order."], "values": {"anisotropy_constant_MJ_per_m3": 1.15, "anisotropy_energy_meV_per_magnetic_atom": 0.63, "easy_axis": "c", "direction_is_clear_of_the_k_point_error": true, "orbital_moments_μB": {"spins along c": {"Ni": 0.024}, "spins along a": {"Ni": 0.027}}}, "structure": {"cell": {"a": 3.871, "c": 11.658}, "sites": [["Mg", "1a", 0, 0, 0], ["Ni", "2g", 0, 0, 0.3381], ["Pt", "1c", 0.5, 0.5, 0], ["Pt", "2e", 0, 0.5, 0.5], ["Pt", "2h", 0.5, 0.5, 0.3349], ["Pt", "4i", 0, 0.5, 0.1717]], "relaxed_in": "r²SCAN", "starting_structure": "a calculated one from the Alexandria database"}, "ground_state": {"method": "r²SCAN", "program": "dft", "energy_above_hull_meV_per_atom": 13, "magnetic_order": "antiferromagnetic"}, "notes_on_the_results": {"notes": ["In the calculated order, spins are opposed in all of the Ni–Ni pairs at 3.78 Å and in all at 3.87 Å. The real crystal's pattern can be another.", "Spin–orbit coupling is added to the collinear state by second variation. In r²SCAN the spin moments within atomic spheres are Ni ±1.03 μB.", "The easy axis is c. Spins at right angles to it, along a, cost 0.63 meV per magnetic atom more, so K = 1.15 MJ/m³, to within about 0.19 from the k-points and how they are summed.", "In meV per magnetic atom, the energy along a less that along c is made of +0.42 from spin–orbit coupling in second variation with smearing, +0.21 from removing the smearing and +0.00 from the dipolar fields between the atoms (without a sample's shape). Half the change in each element's spin–orbit energy is Mg +0.00, Ni +0.07, Pt +0.04. That splits what two elements cause together equally between them, and would add up to the first part if second order were exact. Here the shares add up to +0.11, which is far from it, so they are at best a rough guide to which element causes the anisotropy.", "Orbital moments are means over a site's atoms, projected on orthogonalised (Löwdin) atomic orbitals, in second variation, and positive where parallel to the atom's spin.", "The dipolar part is summed over the spin density of the run without spin–orbit coupling. It leaves out each atom's field on itself, taking an atom to be all the points that lie nearest to it.", "In its projected form, r²SCAN sees the spin density only along the direction that is being tested, so a tilt of the spins away from that direction has no exchange field.", "By the DFT code's own check, second variation's spin–orbit part may be off even in sign, through terms of higher order in the coupling or too coarse a k-mesh.", "By the DFT code's own check, the state without spin–orbit coupling may be unstable. No lower one was sought, and it could have another anisotropy.", "The finest k-mesh has 3,969 points. The directions' energies are summed on it by tetrahedra, which have no smearing but converge more slowly with the k-mesh. The density, the spin and orbital moments and the elements' shares have a Gaussian smearing of 0.1 eV. The PAW data and the cutoff, of 627 eV, are the defaults of the DFT code."]}, "run_times": {"this_property": ["r²SCAN single point (24 atoms, 147 k-points, spin-polarised): 2.2 min on 8 vCPUs (Intel Xeon).", "NumPy and SciPy, dipolar sum over the spin density: 30 s on 8 vCPUs (Intel Xeon).", "r²SCAN single point with force-theorem magnetic anisotropy, continued from the converged state, 2 runs (24 atoms, 147 k-points, spin-polarised): 15 min (1,176-point k-mesh for the non-self-consistent bands) and 32 min (3,969-point k-mesh for the non-self-consistent bands) on 8 vCPUs (Intel Xeon).", "Together these used 6.6 vCPU-hours."]}}